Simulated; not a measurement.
{"material": "AlN with Zn on 8.33% of the cation sites and Zr on 8.33% of the cation sites, as a (0001) film at -3% biaxial strain", "series": ["AlN with 4 X on cation sites and 4 Zr on cation sites, in a cell of 48 formula units, as a film at -3% strain: the element X changes", "AlN with 4 Zn on cation sites and 4 X on cation sites, in a cell of 48 formula units, as a film at -3% strain: the element X changes", "AlN with 4 Zn on cation sites and 4 Zr on cation sites, in a cell of 48 formula units, as a film: the strain changes", "AlN with n Zn on cation sites and n Zr on cation sites, in a cell of 48 formula units, as a film at -3% strain: the number n changes"], "method": "Plane-wave PAW DFT in our DFT code, with static nuclei, in a neutral periodic cell of 48 formula units, Al40Zn4Zr4N48. Structures were searched with the learned potential PET-MAD, which also proposed the steps, and relaxed on r²SCAN+rVV10's forces at the k-point (¼, ¼, ¼). Values in r²SCAN, PBEsol and LDA are each relaxed again in that functional, on its own lattice, and HSE06's are single points on the r²SCAN+rVV10 structures. Energies, gaps and charges are taken on four k-points that include Γ, after a search for lower electronic states, which also tries spin in the main method, and in the others if the gap is narrow. A gap is between the last filled and the first empty level there, a defect's included. The smooth cutoff is centred at 570 eV, or 510 eV in HSE06. The film is a bulk cell with no surfaces, whose plane is held at this strain from the same composition's stress-free wurtzite phase (positive is tensile). Its height is free. The cations are in one fixed quasi-random arrangement. Coordinations are Hoppe's effective ones, with their weighted bond lengths. The layered structure is the wurtzite's own cell, relaxed with each column's mean buckling held at zero, so it needn't be a minimum. Two cells' levels are lined up by the mean electrostatic potential at their N atoms. There is no vibrational, surface or interface energy.", "known_errors": ["The checks against measurements give mean differences, for r²SCAN+rVV10 unless another method is named. Our marks were set beforehand. A value's is in brackets, and changes between compositions or stresses have to be within 50% of their size, with 80% going the right way.", "The lattice constant a, against AlScN and GaScN films: 0.8% off on 13 values (mark 1%); the changes are 31% off; 9 of 9 go the right way. This met our marks.", "The ratio c/a, against AlScN, AlBN, GaScN and ZnMgO films: 0.9% off on 20 values (mark 1.5%); the changes are 33% off; 12 of 12 go the right way. This met our marks.", "The HSE06 gap, against AlScN, AlBN, AlYN and ZnMgO films: 12% off on 13 values (mark 10%); the changes are 39% off; 7 of 8 go the right way. This missed our marks.", "The dopant's share past which rock salt is lower than wurtzite, against where it first appears in films: 33% off on 4 values (mark 25%). This missed our marks. It's 49% against 35 to 40% in AlScN, 37% against 58% in ZnMgO, and 19% against 30% in AlCrN.", "Other dopants weren't checked, nor the effects of vacancies or strain.", "VASP's r²SCAN+rVV10 differs by 1% on 7 energies (of 339 meV per formula unit on average).", "In undoped crystals, on 33 energies (of 350 meV per formula unit on average), the differences from the RPA are 3% for r²SCAN+rVV10, 5% for r²SCAN, 9% for PBEsol, 6% for LDA and 4% for HSE06.", "A doped cell's stress-free phases are searched twice, the second time harder. So a lower form may remain.", "Another quasi-random arrangement of the dopants changed 36 energies between phases by 5% on average, and 27 meV per formula unit at most."], "energy_over_the_wurtzite_phase_meV_per_formula_unit": {"layered hexagonal (held flat)": {"r²SCAN+rVV10": 584.1, "r²SCAN": 580.5, "PBEsol": 546.8, "LDA": 565.2, "HSE06": 576.4, "methods_agree_on_the_sign": "yes"}}, "lowest_of_these": {"r²SCAN+rVV10": "wurtzite", "r²SCAN": "wurtzite", "PBEsol": "wurtzite", "LDA": "wurtzite", "HSE06": "wurtzite"}, "changes": {"from": "AlN with Zn on 8.33% of the cation sites and Zr on 8.33% of the cation sites, as a (0001) film at 0% biaxial strain", "the layered hexagonal (held flat) phase's energy over the wurtzite phase's, in meV per formula unit": {"r²SCAN+rVV10": 227.1, "r²SCAN": 219.2, "PBEsol": 226.0, "LDA": 237.0, "HSE06": 223.7, "methods_agree_on_the_sign": "yes"}, "the wurtzite phase's gap, in eV": {"r²SCAN+rVV10": -0.02, "r²SCAN": -0.02, "PBEsol": -0.03, "LDA": -0.03, "HSE06": -0.03, "methods_agree_on_the_sign": "too close to tell"}, "the wurtzite phase's last filled and first empty levels, in eV": {"HSE06": [-0.15, -0.19]}}, "phases": {"wurtzite": {"search": "PET-MAD relaxed 17 starts, of which 17 kept this phase, and r²SCAN+rVV10 refined 1.", "r²SCAN+rVV10": {"a_A": 3.07, "c_A": 5.115, "c_over_a": 1.666, "mean_u": 0.3752, "least_and_most_buckling_of_a_column_A": [0.43, 0.71], "volume_per_cation_site_A3": 20.87, "by_element": {"Al": {"coordination": 4.0, "bond_A": 1.868, "bader_charge_e": 2.5}, "Zn": {"coordination": 4.0, "bond_A": 2.002, "bader_charge_e": 1.09}, "Zr": {"coordination": 4.0, "bond_A": 2.031, "bader_charge_e": 2.27}, "N": {"coordination": 3.9, "bond_A": 1.886, "bader_charge_e": -2.36}}, "mean_stress_in_the_plane_GPa": -14.0}, "r²SCAN": {"a_A": 3.074, "c_A": 5.121}, "PBEsol": {"a_A": 3.076, "c_A": 5.125}, "LDA": {"a_A": 3.052, "c_A": 5.085}, "gap_eV": {"r²SCAN+rVV10": 2.68, "r²SCAN": 2.7, "PBEsol": 2.31, "LDA": 2.29, "HSE06": 3.5}}, "layered hexagonal (held flat)": {"r²SCAN+rVV10": {"a_A": 3.07, "c_A": 4.807, "c_over_a": 1.566, "mean_u": 0.5, "least_and_most_buckling_of_a_column_A": [0.0, 0.0], "volume_per_cation_site_A3": 19.61, "by_element": {"Al": {"coordination": 3.2, "bond_A": 1.773, "bader_charge_e": 2.52}, "Zn": {"coordination": 3.1, "bond_A": 1.87, "bader_charge_e": 1.08}, "Zr": {"coordination": 3.6, "bond_A": 1.97, "bader_charge_e": 2.28}, "N": {"coordination": 3.2, "bond_A": 1.791, "bader_charge_e": -2.38}}, "mean_stress_in_the_plane_GPa": -46.8}, "r²SCAN": {"a_A": 3.074, "c_A": 4.866}, "PBEsol": {"a_A": 3.076, "c_A": 4.763}, "LDA": {"a_A": 3.052, "c_A": 4.708}, "gap_eV": {"r²SCAN+rVV10": 2.4, "r²SCAN": 2.47, "PBEsol": 1.92, "LDA": 1.85, "HSE06": 3.15}, "last_filled_and_first_empty_levels'_shifts_from_the_wurtzite_phase_eV": {"HSE06": [0.99, 0.64]}}}, "r²SCAN+rVV10_structure_of_the_wurtzite_phase": {"cell_A": [[9.209, 0.0, 0.0], [0.0, 10.634, 0.0], [0.0, 0.0, 10.23]], "fractional_positions": {"Al": "0.9985 0.0002 0.9963; 0.1657 0.2467 0.9978; 0.0019 0.1613 0.2497; 0.1661 0.4080 0.2490; 0.0001 0.9987 0.5000; 0.1644 0.2436 0.5007; 0.0004 0.1650 0.7489; 0.1633 0.4124 0.7550; 0.0038 0.5024 0.9944; 0.1602 0.7555 0.9934; 0.0012 0.6730 0.2533; 0.1639 0.9261 0.2496; 0.9982 0.5009 0.5095; 0.1627 0.7585 0.5035; 0.0009 0.6679 0.7496; 0.1657 0.9191 0.7491; 0.3334 0.0007 0.9949; 0.5017 0.2464 0.9980; 0.3321 0.1670 0.2480; 0.5010 0.4032 0.2465; 0.5037 0.2417 0.4991; 0.3344 0.1657 0.7487; 0.3323 0.4926 0.9974; 0.5000 0.7557 0.9878; 0.4986 0.9302 0.2524; 0.5005 0.7591 0.5113; 0.4993 0.9204 0.7496; 0.8319 0.2451 0.9913; 0.6664 0.1592 0.2510; 0.6684 0.9979 0.4992; 0.8338 0.2446 0.5070; 0.6647 0.1650 0.7481; 0.8336 0.4154 0.7536; 0.6637 0.4996 0.9897; 0.8361 0.7536 0.9910; 0.8377 0.9229 0.2512; 0.6716 0.4972 0.5144; 0.8369 0.7521 0.5091; 0.6671 0.6685 0.7502; 0.8341 0.9184 0.7491", "Zn": "0.3324 0.0025 0.5028; 0.5021 0.4095 0.7569; 0.3306 0.6719 0.7607; 0.6671 0.9999 0.0003", "Zr": "0.3268 0.6697 0.2310; 0.3364 0.4955 0.5059; 0.8374 0.4122 0.2497; 0.6673 0.6771 0.2544", "N": "0.9993 0.0023 0.1834; 0.1622 0.2470 0.1847; 0.9973 0.1651 0.4356; 0.1511 0.4113 0.4331; 0.9991 0.0019 0.6844; 0.1654 0.2491 0.6863; 0.0005 0.1662 0.9345; 0.1646 0.4132 0.9397; 0.0147 0.5095 0.1829; 0.1493 0.7638 0.1805; 0.9989 0.6642 0.4382; 0.1564 0.9152 0.4298; 0.0004 0.4994 0.6927; 0.1564 0.7562 0.6848; 0.0002 0.6658 0.9348; 0.1650 0.9192 0.9361; 0.3309 0.0027 0.1848; 0.5036 0.2416 0.1859; 0.3326 0.1806 0.4293; 0.5206 0.4100 0.4311; 0.3311 0.0004 0.6972; 0.4997 0.2389 0.6796; 0.3325 0.1684 0.9374; 0.4989 0.4142 0.9520; 0.3338 0.4814 0.1906; 0.5012 0.7697 0.1748; 0.3341 0.6789 0.4375; 0.5096 0.9131 0.4326; 0.3232 0.4966 0.6976; 0.5071 0.7548 0.6907; 0.3295 0.6641 0.9702; 0.4911 0.9157 0.9311; 0.6699 0.9974 0.1980; 0.8339 0.2368 0.1804; 0.6720 0.1648 0.4362; 0.8353 0.4146 0.4509; 0.6690 0.9995 0.6845; 0.8343 0.2499 0.6901; 0.6659 0.1751 0.9298; 0.8359 0.4171 0.9440; 0.6564 0.4990 0.1796; 0.8453 0.7573 0.1806; 0.6673 0.6647 0.4549; 0.8352 0.9132 0.4374; 0.6757 0.5037 0.6934; 0.8349 0.7505 0.6908; 0.6674 0.6677 0.9396; 0.8430 0.9137 0.9308"}}, "run_times": ["one phase's search with PET-MAD, and its r²SCAN+rVV10 relaxations in our DFT code, 2 runs (96 atoms): 121 to 228 s each on 8 vCPUs (AMD EPYC).", "one phase's r²SCAN+rVV10 relaxations in our DFT code as a clamped film, with starts and steps from PET-MAD (96 atoms): 90 s on 8 vCPUs (AMD EPYC).", "one route's r²SCAN+rVV10 relaxations and elastic bands in our DFT code, with starts and steps from PET-MAD (96 atoms): 1,066 s on 8 vCPUs (AMD EPYC 9755).", "r²SCAN+rVV10 single points in our DFT code, with a search for lower electronic states and Bader charges (96 atoms): 498 s on 8 vCPUs (AMD EPYC 9755).", "the phases, bands and saddle relaxed again in r²SCAN, in our DFT code, with steps from PET-MAD (96 atoms): 438 s on 8 vCPUs (AMD EPYC 9755).", "r²SCAN single points in our DFT code, with a search for lower electronic states (96 atoms): 165 s on 8 vCPUs (AMD EPYC 9755).", "the phases, bands and saddle relaxed again in PBEsol, in our DFT code, with steps from PET-MAD (96 atoms): 471 s on 8 vCPUs (AMD EPYC 9755).", "PBEsol single points in our DFT code, with a search for lower electronic states (96 atoms): 39 s on 8 vCPUs (AMD EPYC 9755).", "the phases, bands and saddle relaxed again in LDA, in our DFT code, with steps from PET-MAD (96 atoms): 1,003 s on 8 vCPUs (AMD EPYC 9755).", "LDA single points in our DFT code, with a search for lower electronic states (96 atoms): 52 s on 8 vCPUs (AMD EPYC 9755).", "HSE06 single points in our DFT code, with a search for lower electronic states (96 atoms): 26 s on one H100."]}